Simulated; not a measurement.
{"formula": "NiGeO3", "space_group": "Pmma", "property": "phonon spectrum", "method": {"name": "harmonic phonons by finite displacements in r²SCAN+U", "program": "Our DFT code for the forces and phonopy 4.13 for the interpolation, with our own scripts for the force constants and sums", "known_error": "In our tests of r²SCAN, 11 of 136 crystals with a measured structure had an imaginary mode, and in 7 crystals whose lowest mode was at 20i to 73i cm⁻¹, VASP's lay within 9 cm⁻¹ of it."}, "notes": ["The force constants are from frozen waves at 10 distinct wavevectors, on a superlattice that is at least 11 Å across.", "The LO–TO splitting is from Born charges and ε∞ found by perturbation theory in our DFT code with PBEsol+U, on the crystal as relaxed in PBEsol+U, with a U of 6.2 eV on Ni, so the longitudinal modes and the highest frequency are less sure than the rest.", "The optical frequencies at Γ are without the shift of the longitudinal modes.", "The zone's boundary is listed only where a wave doubles the cell.", "The dispersion's lines are in the reciprocal axes of the conventional cell, and run from Γ up to the wave that doubles the primitive cell. A point with * is interpolated, which is least sure for the lowest branches, and can make a real mode imaginary. At ζ = 0 the longitudinal modes have their shift for that direction.", "A negative frequency is an imaginary one.", "Wavevectors q are in the reciprocal axes of the conventional cell.", "The remaining notes are on the crystal's structure and ground state.", "In our tests on oxides of divalent Mn or Ni, the gap in r²SCAN with a U was mostly too narrow, by up to 1.8 eV.", "r²SCAN+U can choose the wrong magnetic order, or give one to a crystal that really has none."], "caution": "Some of these results are doubtful; see the notes after them.", "structure": {"cell": {"a": 7.802, "b": 3.007, "c": 4.713}, "sites": [["Ni", "2a", 0, 0, 0], ["Ge", "2f", 0.25, 0.5, 0.4694], ["O", "2e", 0.25, 0, 0.6889], ["O", "4j", 0.0751, 0.5, 0.2424]], "relaxed_in": "r²SCAN+U (U = 2.4 eV on Ni)", "starting_structure": "a calculated one from the Open Quantum Materials Database"}, "values": {"has_imaginary_modes": true, "most_imaginary_frequency_cm-1": -59, "most_imaginary_at": "Γ", "highest_frequency_cm-1": 885, "optical_frequencies_at_gamma_cm-1": [-59, 108, 116, 130, 131, 153, 184, 191, 272, 319, 321, 323, 346, 371, 400, 411, 458, 493, 503, 542, 556, 620, 626, 756, 823, 836, 854], "highest_longitudinal_frequency_at_gamma_cm-1": 869, "frequencies_at_zone_boundary_cm-1": {"q = (0, 1/2, 1/2)": [-51, 78, 83, 110, 183, 185, 187, 189, 220, 301, 310, 313, 320, 320, 359, 370, 375, 387, 494, 504, 518, 519, 554, 565, 675, 689, 744, 768, 801, 828], "q = (0, 1/2, 0)": [-31, 57, 92, 119, 189, 202, 202, 215, 216, 273, 280, 283, 304, 310, 312, 329, 414, 438, 496, 516, 529, 534, 543, 569, 671, 706, 741, 782, 805, 818], "q = (0, 0, 1/2)": [-14, 61, 78, 92, 97, 113, 119, 129, 149, 202, 212, 232, 277, 292, 327, 338, 389, 415, 446, 481, 484, 497, 559, 598, 623, 623, 757, 812, 838, 885], "q = (1/2, 0, 0)": [-14, -14, 64, 64, 64, 64, 164, 164, 166, 166, 252, 252, 322, 322, 350, 350, 385, 385, 447, 447, 499, 499, 549, 549, 623, 623, 828, 828, 851, 851], "q = (1/2, 1/2, 0)": [31, 31, 113, 113, 202, 202, 211, 211, 216, 216, 289, 289, 316, 316, 324, 324, 422, 422, 500, 500, 535, 535, 557, 557, 683, 683, 767, 767, 812, 812], "q = (1/2, 1/2, 1/2)": [46, 46, 110, 110, 185, 185, 188, 188, 259, 259, 311, 311, 319, 319, 364, 364, 384, 384, 495, 495, 523, 523, 559, 559, 681, 681, 751, 751, 819, 819], "q = (1/2, 0, 1/2)": [52, 52, 104, 104, 104, 104, 132, 132, 163, 163, 225, 225, 282, 282, 333, 333, 402, 402, 466, 466, 491, 491, 577, 577, 623, 623, 775, 775, 870, 870]}, "dispersion_cm-1": {"(ζ, 0, 0)": {"ζ = 0": [-54, 0, 0, 0, 108, 116, 130, 131, 184, 191, 217, 272, 319, 321, 323, 371, 400, 407, 411, 458, 493, 503, 542, 556, 620, 626, 823, 836, 837, 854], "ζ = 1/4*": [-43, 12, 32, 35, 90, 94, 147, 148, 179, 179, 232, 267, 320, 323, 328, 375, 380, 396, 432, 455, 495, 502, 544, 554, 621, 626, 824, 831, 844, 854], "ζ = 1/2": [-14, -14, 64, 64, 64, 64, 164, 164, 166, 166, 252, 252, 322, 322, 350, 350, 385, 385, 447, 447, 499, 499, 549, 549, 623, 623, 828, 828, 851, 851]}, "(0, ζ, 0)": {"ζ = 0": [-59, 0, 0, 0, 108, 116, 130, 131, 153, 190, 191, 272, 319, 321, 323, 346, 371, 400, 411, 458, 493, 542, 556, 568, 620, 725, 756, 823, 836, 854], "ζ = 1/4*": [-47, 69, 97, 107, 124, 138, 183, 203, 224, 228, 277, 281, 295, 303, 308, 328, 406, 408, 446, 472, 528, 535, 542, 577, 658, 722, 748, 803, 827, 827], "ζ = 1/2": [-31, 57, 92, 119, 189, 202, 202, 215, 216, 273, 280, 283, 304, 310, 312, 329, 414, 438, 496, 516, 529, 534, 543, 569, 671, 706, 741, 782, 805, 818]}, "(0, 0, ζ)": {"ζ = 0": [-59, 0, 0, 0, 116, 125, 130, 131, 153, 184, 191, 272, 320, 323, 346, 371, 394, 400, 411, 458, 493, 503, 542, 591, 620, 626, 756, 836, 854, 869], "ζ = 1/4*": [-31, 31, 60, 86, 94, 104, 110, 132, 169, 193, 194, 259, 296, 303, 341, 356, 380, 406, 436, 471, 489, 502, 552, 594, 619, 626, 757, 822, 846, 879], "ζ = 1/2": [-14, 61, 78, 92, 97, 113, 119, 129, 149, 202, 212, 232, 277, 292, 327, 338, 389, 415, 446, 481, 484, 497, 559, 598, 623, 623, 757, 812, 838, 885]}}, "density_of_states": {"bin_width_cm-1": 50, "percent_of_modes": [2, 7, 6, 9, 8, 7, 11, 2, 7, 6, 7, 5, 2, 4, 1, 5, 6, 2], "percent_imaginary": 2.0}, "mean_frequency_cm-1": null, "zero_point_energy_meV_per_atom": null, "vibrational_entropy_J_per_K_mol_atoms": null, "isochoric_heat_capacity_J_per_K_mol_atoms": null}, "ground_state": {"method": "r²SCAN+U", "program": "our DFT code", "energy_above_hull_meV_per_atom": 118, "magnetic_order": "antiferromagnetic"}, "notes_on_the_results": {"notes": ["There are imaginary modes at 6 of the 10 wavevectors that were calculated. The lowest calculated mode is 59i cm⁻¹ at Γ. It has 68% of its kinetic energy on Ni, 20% on O and 12% on Ge. Ni moves furthest. So the crystal would distort at 0 K, unless zero-point motion prevents it. Heat can make such a structure stable, which harmonic phonons can't show.", "The sums over the modes don't count as values, since they need every mode to be real. With every imaginary mode, which is 2.0% of all, taken as a real one of the same size, the sums over the zone give a mean frequency of 388 cm⁻¹, a zero-point energy of 72.1 meV per atom, and at 298 K an entropy of 20.1 and a heat capacity of 18.2 J/(K·mol of atoms). The lowest gap in the spectrum runs from 598 to 619 cm⁻¹.", "The forces are those of its calculated antiferromagnetic order at 0 K.", "The remaining notes are on the crystal's structure and ground state.", "Another structure of this formula, one built by analogy with a form of MnGeO₃, in space group R-3, lies 92 meV per atom below the crystal."]}, "run_times": {"this_property": ["Our DFT code, r²SCAN+U single point, 65 runs (spin-polarised): from 16 s (20 atoms, 128 k-points) to 2.2 min (40 atoms, 64 k-points) on 16 vCPUs, summing to 77 min.", "Our DFT code, PBEsol+U single point (20 atoms, 48 k-points, spin-polarised): 10 s on 4 vCPUs (AMD EPYC).", "Our DFT code, PBEsol+U relaxation, 2 runs (20 atoms, spin-polarised): 13 s (180 k-points, 2 steps) and 14 s (48 k-points, 8 steps) on 16 vCPUs (AMD EPYC).", "Our DFT code, PBEsol+U single point with band energies, 2 runs (20 atoms, 180 k-points, spin-polarised): 10 s (bands at 8 k-points) and 18 s (bands at 63 k-points) on 16 vCPUs (AMD EPYC).", "Our DFT code, PBEsol+U DFPT permittivity and Born charges with their ground state (20 atoms, 72 k-points, further k-points of its own for the field's response, spin-polarised): 57 s on 16 vCPUs (AMD EPYC).", "phonopy, phonon spectrum and thermal properties from given force constants (10 atoms): 3 s on 4 vCPUs (AMD EPYC).", "phonopy, phonon density of states from given force constants (10 atoms): 2 s on 4 vCPUs (AMD EPYC).", "phonopy, phonon dispersion from given force constants (10 atoms): 2 s on 4 vCPUs (AMD EPYC).", "Together these used 21 vCPU-hours."]}}